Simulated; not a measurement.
{"formula": "Li2Cu2PaTe4", "space_group": "C2/m", "property": "magnetic ground state among collinear orders", "method": {"name": "r²SCAN+rVV10", "program": "dft", "known_error": "On compounds of Ce, Yb and the actinides in our tests, it told rightly whether a magnet has a net moment or is an antiferromagnet in 29 of 41, and gave moments to 30 of 43 that have no magnetic order. Its competing phases and elements may have used any of our builds. Put on one zero, their energies agreed within 0.13 meV per atom in nine of ten, but about one magnetic run in fifty ended in another state."}, "notes": ["The moments are spins alone, and a site's is that within a sphere whose radius is about 0.4 of its atom's shortest bond.", "The values with spin–orbit coupling rest on a further run, with no atom moved and the spins started along c. All the others leave it out.", "Few compounds of Pa have been made, so a missing competing phase is likelier than usual.", "A partly filled 5f shell has several states in r²SCAN, and a calculation can end in one that is up to 0.1 eV per atom above the lowest, with another gap and another ranking of the magnetic orders.", "The moments on protactinium are the spins alone, without the orbital moment, which opposes the spin and is usually as large or larger. The real moments on protactinium, and their order, may be quite different, or they may vanish."], "caution": "Some of these results are doubtful; see the notes after them.", "values": {"magnetic_order": "antiferromagnetic", "kind_of_order_is_decided_in_this_method": true, "net_moment_μB_per_formula_unit": 0.0, "site_moments_μB": {"Pa": [0.84, -0.84]}, "with_spin_orbit": {"sizes_of_spin_moments_μB": {"Pa": 0.76}}, "without_it_on_the_same_k_points": {"sizes_of_spin_moments_μB": {"Pa": 0.83}}}, "structure": {"cell": {"a": 15.442, "b": 4.07, "c": 8.438, "beta": 120.64}, "sites": [["Li", "4i", 0.1206, 0, 0.6889], ["Cu", "4i", 0.3154, 0, 0.012], ["Pa", "2a", 0, 0, 0], ["Te", "4i", 0.2289, 0, 0.2187], ["Te", "4i", 0.4943, 0, 0.7239]], "relaxed_in": "r²SCAN+rVV10", "starting_structure": "a calculated one from the Alexandria database"}, "ground_state": {"method": "r²SCAN+rVV10", "program": "dft", "energy_above_hull_meV_per_atom": 50}, "notes_on_the_results": {"notes": ["By their coarse meshes of k-points, the list's energies can be several meV off.", "Spins are parallel out to 4.07 Å, and opposed in all of the Pa–Pa pairs at 7.98 Å and in none at 8.14 Å.", "This is the lowest state found from nine collinear starts. The list's distances and energies, per Pa, are from rougher runs with fewer k-points, on the structure relaxed from parallel spins. With the two compared states relaxed and with the full k-points, this state lies 10.9 meV per Pa below parallel spins. The list leaves out further states, from −5.8 up. In the list, the states at 0 and +105 are metals.", "In r²SCAN+rVV10, a gap as narrow as this crystal's is often half the real one, or less."]}}